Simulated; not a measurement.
{"material": "amorphous Al₆₃Mg₂₁Zr₁₆ oxide", "nominal_atomic_percent": {"Al": 25.45, "Mg": 8.48, "O": 59.6, "Zr": 6.46}, "how_its_cells_were_made": "The learned potential PET-MAD-S 1.6 cooled 6 melts of about 102 atoms (starting temperature 3000 to 3700 K) at 67 to 81 K/ps, with its pressure corrected to DFT's, to 45% of their starting temperature, and then to 300 K in a few ps. VASP, in r²SCAN+rVV10 without spin, then relaxed each glass's atoms and volume at 0 K. Springs kept the hot anions from pairing. So fast a quench leaves more disorder than a real glass has, and the composition may really crystallise or unmix.", "cell": "Number 2 of 6. One cell's values scatter about the glass's.", "atoms_in_the_cell": {"Al": 26, "Mg": 8, "O": 61, "Zr": 7}, "structure": {"method": "A learned potential's quench, last relaxed in r²SCAN+rVV10 by our DFT code.", "cubic_cell_side_angstrom": 10.26, "positions_angstrom": {"Al": [[4.86, 2.25, 7.63], [9.93, 3.03, 0.99], [9.03, 8.58, 9.53], [8.42, 9.21, 4.17], [8.11, 6.32, 5.29], [0.12, 10.14, 2.08], [2.82, 0.92, 4.99], [0.51, 2.27, 5.49], [1.47, 7.56, 7.96], [2.05, 5.65, 3.17], [4.08, 4.99, 1.3], [0.16, 0.69, 9.78], [3.82, 7.89, 0.18], [2.47, 2.84, 9.67], [5.97, 7.28, 7.66], [5.55, 9.79, 8.57], [8.75, 7.09, 1.91], [6.74, 4.48, 7.99], [2.51, 0.31, 7.66], [9.83, 4.13, 3.57], [5.4, 2.49, 0.49], [3.44, 7.86, 5.65], [2.34, 8.29, 2.48], [8.74, 6.47, 7.88], [10.16, 10.19, 6.96], [1.18, 5.45, 6.12]], "Mg": [[7.63, 1.63, 3.09], [7.76, 2.11, 5.73], [4.59, 0.2, 2.04], [7.22, 9.97, 1.16], [2.2, 2.61, 2.38], [7.62, 1.43, 8.53], [6.53, 7.0, 0.11], [0.57, 8.04, 4.7]], "O": [[1.47, 0.95, 6.27], [5.29, 4.04, 6.86], [8.48, 3.29, 2.05], [4.9, 8.38, 4.76], [8.57, 4.97, 8.78], [3.3, 4.44, 2.83], [4.59, 6.68, 1.29], [0.79, 5.34, 4.33], [2.54, 7.32, 9.4], [0.77, 3.74, 9.86], [6.72, 0.17, 9.63], [4.12, 1.91, 5.9], [7.84, 3.3, 7.27], [2.98, 4.86, 5.88], [1.89, 2.26, 4.25], [6.41, 2.95, 4.22], [8.43, 5.13, 4.05], [5.68, 5.73, 8.84], [9.51, 7.89, 3.25], [5.49, 5.4, 4.02], [9.61, 6.35, 6.31], [9.17, 2.1, 9.75], [1.84, 6.7, 1.71], [8.71, 0.05, 2.63], [3.3, 9.12, 1.3], [6.29, 1.26, 6.99], [2.82, 7.24, 3.88], [0.72, 3.97, 2.19], [3.04, 4.75, 10.16], [1.58, 1.37, 8.96], [5.95, 2.86, 9.09], [0.6, 1.48, 1.34], [3.37, 3.16, 8.2], [9.25, 10.06, 8.54], [6.17, 1.42, 1.66], [3.56, 2.24, 0.76], [1.29, 9.3, 7.85], [8.09, 8.23, 0.72], [7.38, 7.73, 4.51], [7.66, 7.65, 8.6], [1.31, 9.49, 3.22], [4.08, 0.56, 3.82], [9.4, 2.59, 4.4], [10.14, 7.27, 8.86], [0.07, 9.43, 0.45], [1.75, 7.33, 6.17], [3.29, 9.66, 6.09], [5.92, 8.98, 2.18], [9.48, 1.6, 6.82], [9.66, 5.96, 0.98], [4.14, 0.6, 8.35], [7.25, 0.31, 4.63], [0.58, 3.76, 6.47], [4.29, 6.92, 6.96], [9.61, 9.33, 5.53], [5.16, 8.24, 9.39], [7.14, 6.32, 2.03], [1.56, 5.62, 7.97], [7.13, 6.05, 6.77], [5.58, 4.09, 1.26], [5.96, 8.98, 7.05]], "Zr": [[5.43, 0.03, 5.5], [6.9, 4.39, 2.82], [4.47, 3.85, 4.98], [5.66, 7.4, 3.25], [9.7, 3.39, 8.08], [3.7, 5.19, 7.97], [1.04, 5.85, 10.22]]}}, "density": {"method": "The volume that VASP's r²SCAN+rVV10 gave after the learned potential's quench.", "known_error": "It was 4% from the measured density (root mean square) in 45 oxide glasses and dense films.", "g_per_cm3": 3.86}, "thermal_conductivity": {"method": "Calculated by the harmonic theory of Allen and Feldman, in r²SCAN+rVV10 without spin, by our plane-wave PAW DFT code. That relaxed the cell's atoms again at its volume, to 0.003 eV/Å, and found its force constants by perturbation theory, at 500 eV and Γ. They were interpolated to 4×4×4 wavevectors, with the long-ranged forces of the Born charges. A mode's diffusivity sums its couplings to the others by the heat flux, and we gave that sum's delta function a Gaussian's standard deviation of 1.4 meV, which is four spacings of the lower half of the modes. The modes have Bose–Einstein statistics, and the structure is frozen at every temperature. Anharmonicity, the long free paths of sound waves, any electrons' heat and a film's interfaces are left out.", "known_error": "It usually reads low, and it failed its check on films. For about 55 bulk oxide glasses at room temperature, it gave a median 0.8 of the measured value, and 0.65 to 1.1 for eight in ten. About a quarter of those were measured as diffusivities, which we multiplied by our own heat capacities. For 19 oxide and nitride films the median was 0.8 too, but that range was 0.5 to 1.6, and it predicted the changes between one laboratory's films no better than assuming none. In–Zn and In–Ga–Zn oxides read 0.45 to 0.75, and no oxide of Hf or Zr could be checked. Other temperatures are nearly unchecked, and the cold values can be much lower still, as Si₃N₄'s was at 100 K.", "cautions": ["Some of these results are doubtful; see the notes after them."], "at_300_k_w_per_m_k": 1.38, "along_x_y_and_z_at_300_k_w_per_m_k": [1.37, 1.42, 1.36], "by_temperature_w_per_m_k": {"100 K": 0.535, "150 K": 0.841, "200 K": 1.08, "250 K": 1.26, "300 K": 1.38, "400 K": 1.55, "500 K": 1.64, "600 K": 1.7}, "notes_on_the_results": {"cautions": ["In this cell, the Bragg reflections are near or over our limit for a glass, so there may be some crystalline order."]}}, "dielectric_response": {"method": "Perturbation theory in r²SCAN+rVV10 by our DFT code, on a shifted 2×2×2 mesh, with the ions' part from the harmonic modes at Γ. One soft mode can dominate that part in a cell.", "known_error": "These weren't themselves checked against measurements. In 356 oxide cells both constants were a median 2% above those of a method in VASP, whose static constant erred by about 25% against measured oxides. That one was 1.6 to 1.8 times too high for five of nine films with much La or Zr, and only 0.4 to 0.6 of the four highest measured constants, those of Nb₂O₅, SrTa₂O₆, LaLuO₃ and a bismuth borate.", "electronic_dielectric_constant": 3.31, "static_dielectric_constant": 14.7, "mean_born_charges_e": {"Al": 2.85, "Mg": 2.13, "O": -2.03, "Zr": 4.69}}, "run_times": ["r²SCAN+rVV10 relaxation, perturbation theory with a field and Allen–Feldman sums in our DFT code (102 atoms): 398 s on 16 vCPUs (AMD EPYC)."]}